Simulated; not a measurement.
{"formula": "Ca2PtAu3Ga4", "space_group": "P-4m2", "property": "optical response and colour of a metal", "method": {"name": "r²SCAN", "program": "dft", "known_error": "In our tests on 21 metals, its reflectance near 633 nm missed the measured one by 4 percentage points in the median, but by 19 to 28 in copper, TiN and AuAl₂, and in an earlier test by 38 in VN."}, "notes": ["The spectrum is that of independent particles, without local fields or spin–orbit coupling. The free electrons' damping isn't calculated, but taken as 0.1 eV. The transitions between bands are smeared by 0.1 eV, and their lifetimes, which would smooth peaks and dips, are left out.", "A reflectance is a flat surface's at normal incidence, and the colour is that of its mirror reflection in daylight. They and ε are means over polarisations. The film is free-standing and has that mean ε, and the sunlight is AM1.5G. The sphere is far smaller than the wavelength, and a value for a range is a mean over photon energy.", "r²SCAN puts the filled d bands of Au too high, so any transitions from them begin too low, in a true metal by some tenths of an eV.", "The lowest plasmon is taken as the first energy at which ε₁ rises through zero with an ε₂ under 2, or under 5 if that zero is sharp. The strongest peak of energy loss can lie far higher. Over 8 eV ε₁ often grazes zero, so the plasmon can be many eV wide, and another zero could have counted. Its energy hasn't been tested against measurement."], "structure": {"cell": {"a": 4.281, "c": 10.806}, "sites": [["Ca", "2g", 0, 0.5, 0.2468], ["Pt", "1a", 0, 0, 0], ["Au", "1b", 0.5, 0.5, 0], ["Au", "2g", 0, 0.5, 0.6396], ["Ga", "1c", 0.5, 0.5, 0.5], ["Ga", "1d", 0, 0, 0.5], ["Ga", "2g", 0, 0.5, 0.8725]], "relaxed_in": "r²SCAN", "starting_structure": "a calculated one from the Alexandria database"}, "values": {"unscreened_plasma_energy_of_free_electrons_eV": 5.25, "least_unscreened_plasma_energy_over_polarisations_eV": 2.49, "polarisation_of_plasmon_and_onset": "across c", "lowest_plasmon_eV": 11.59, "interband_onset_eV": null, "reflectance_percent": {"450 nm": 62, "550 nm": 70, "633 nm": 72, "650 nm": 72}, "permittivity_at_633_nm": {"ε1": -14, "ε2": 15}, "interband_ε2": {"0.5 eV": 86, "0.75 eV": 69, "1 eV": 46, "1.25 eV": 26, "1.5 eV": 20, "2 eV": 14, "3 eV": 5.3, "5 eV": 5.9}, "plasmonic_quality_−ε1/ε2_at_633_nm": 0.97, "colour_CIELAB": {"L*": 87, "a*": -2, "b*": 7, "C*": 7}, "sunlight_absorbed_by_an_opaque_piece_percent": 28, "daylight_through_a_10_nm_film_percent": 31, "width_of_hyperbolic_range_eV": 0.0, "absorption_of_a_small_sphere_in_water_um2_per_um3": {"400 to 700 nm": 27, "700 to 1350 nm": 3.9}, "mean_interband_ε2_from_800_to_2500_nm": 46}, "ground_state": {"method": "r²SCAN", "program": "dft", "energy_above_hull_meV_per_atom": 21, "magnetic_order": "none"}, "notes_on_the_results": {"notes": ["The free electrons' plasma energy is 5.25 eV (6.2 across c and 2.5 along c). The plasmon is given for light polarised across c, where the crystal conducts best. With the transitions between bands, the lowest plasmon lies at 11.59 eV, where that polarisation's ε₁ rises through zero and ε₂, with the free electrons' part, is 1.4.", "Up to 8 eV, the mean ε₂ of the transitions between bands has a local peak of 6.5 at 4.4 eV. For light polarised across c, the ε₂ of the transitions between bands is already over 1 at 0.3 eV, the lowest energy that is looked at, so no onset is given. A clear window, in which it stays under 1 just above the plasmon, is looked for only where the plasmon lies under 5 eV.", "At 633 nm, depending on the polarisation, it reflects 71% across c and 74% along c, a contrast of 4 points by the unrounded values.", "Between 0.5 and 5 eV, a small sphere of it in water absorbs with its most prominent peak at 3.24 eV, where its cross-section for each volume is 61 μm² per μm³ and ε is −3.1 + 5.5i for the polarisation that absorbs most. By 5 eV that cross-section has risen further, to 75. The sphere's plasmon needs ε₁ near −3.5 and a small ε₂.", "From 3.36 eV to 4.72 eV, ε₁ is negative for one polarisation and positive for another, and that is the widest of several such stretches. But to count as hyperbolic it has to be larger in size than ε₂ in both, and no such range is 0.05 eV wide. Within that stretch it comes nearest at 3.60 eV, where ε is −1.4 + 6.0i across c and 1.0 + 6.3i along c."]}, "run_times": {"this_property": ["r²SCAN single point with independent-particle optics (10 atoms, 294 k-points, 147-point k-mesh for the optics, 151 bands, k·p interpolation between the k-points): 1.7 min on 4 vCPUs (AMD EPYC)."]}}